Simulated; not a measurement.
{"formula": "Sr2RuTaO6", "space_group": "Fm-3m", "property": "magnetic ordering temperature, exchange couplings and magnons", "method": {"name": "r²SCAN linear response, with a classical Monte Carlo", "program": "The DFT code and UppASD 6.0.2"}, "notes": ["These values belong to the calculated collinear order, which may well not be the real one, and another order would have others.", "The spins are turned slightly, with all the electrons free to relax, and the energy is mapped on E = −Σ J e·e over pairs of unit vectors, so a positive J favours parallel spins.", "The Curie–Weiss temperature is much rougher than an ordering temperature, and can have the wrong sign where couplings compete.", "A coupling's neighbours are the number of such pairs that an atom of its first site has, on average.", "The values leave out spin–orbit coupling.", "The remaining notes are on the crystal's structure and ground state.", "Without a U, r²SCAN can turn an insulating oxide or halide with moments into a metal.", "The magnetic orders were compared without spin–orbit coupling, which is strong on Ru, and can change which is lowest.", "r²SCAN can give a metal moments that are too large, or that the real one lacks, and can choose the wrong order."], "caution": "Some of these results are doubtful; see the notes after them.", "values": {"curie_temperature_K": 329, "mean_field_temperature_K": 435, "curie_weiss_temperature_K": 435, "model_keeps_the_order": true, "magnon_bandwidth_meV": 322, "spin_wave_stiffness_meV_Å2": 938, "exchange_stiffness_pJ_per_m": 3.0, "mean_spins_with_what_they_induce_μB": {"Ru": 1.0}, "chief_couplings": [{"pair": "Ru–Ru", "distance_Å": 5.63, "neighbours": 12, "J_meV": 10.3}, {"pair": "Ru–Ru", "distance_Å": 7.97, "neighbours": 6, "J_meV": 0.9}, {"pair": "Ru–Ru", "distance_Å": 9.76, "neighbours": 24, "J_meV": -0.9}]}, "structure": {"cell": {"a": 7.965}, "sites": [["Sr", "8c", 0.25, 0.25, 0.25], ["Ru", "4a", 0, 0, 0], ["Ta", "4b", 0.5, 0.5, 0.5], ["O", "24e", 0.2527, 0, 0]], "relaxed_in": "r²SCAN", "starting_structure": "a calculated one from the Alexandria database"}, "ground_state": {"method": "r²SCAN", "program": "dft", "energy_above_hull_meV_per_atom": 20, "magnetic_order": "ferromagnetic"}, "notes_on_the_results": {"notes": ["An oxide or a halide without a gap is often a false metal, whose couplings can be far from the real crystal's.", "In this calculation it is a metal.", "All of one atom's couplings add up to: Ru +112 meV. The model fades them out between 12 and 24 Å, and each sum is of the faded ones, though the chief couplings are given whole.", "In the model this order is stable against every small turn, so no spiral, canting or other order lies lower.", "Moments this small change their size as they turn, which the model leaves out, so the temperatures may be wrong by a factor of two or more.", "The magnons are from linear spin-wave theory without anisotropy. The higher magnons would be broadened by the electrons' spin flips. The model holds these small moments at a fixed size, so its magnons may be far off.", "The response is on a k-mesh of 729 points, with a smearing of 0.1 eV.", "A metal's distant couplings converge slowly. In our test on 142 metals of up to 16 atoms, by the force theorem, a k-mesh 1.5 times as fine, with the couplings faded out by 36 Å, changed the mean-field temperature by a median 1%. It changed those stiffnesses and magnon speeds that we would give as values by a median 3%, and one in ten by over 14%, and it reversed the order's stability against small turns in 9 of the metals.", "The remaining notes are on the crystal's structure and ground state.", "The Ru ions lie on a symmetry axis and, by a rough count from the net moment, may have their d level partly filled. Uniform strains that split it led to no clearly lower state, but no run started from a Jahn–Teller distortion that alternates from ion to ion. So r²SCAN could have missed a gap that needs such a distortion, or an order of the orbitals or charges."]}, "run_times": {"this_property": ["r²SCAN single point (10 atoms, 5×5×5 k-mesh, spin-polarised, light settings): 9 s on 4 vCPUs (Intel Xeon).", "r²SCAN single point with exchange couplings (10 atoms, 9×9×9 k-mesh, spin-polarised): 5.1 min on 4 vCPUs (Intel Xeon).", "UppASD, classical Heisenberg Monte Carlo temperature scan with the model's ground state and spin waves (1 spin and 229 couplings per cell, supercells of some thousands of spins): 4.1 min on 2 vCPUs (AMD EPYC).", "Together these used 29 vCPU-minutes."]}}